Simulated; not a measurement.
{"formula": "Ba3PaRu2O9", "space_group": "P-3m1", "property": "relaxed structure and formation energy", "method": {"name": "r²SCAN", "program": "dft", "known_error": "On compounds of Pa to Cm in our tests, with or without rVV10, it missed over 50 measured formation enthalpies by 0.07 to 0.08 eV per atom and 147 volumes by 2.2% on average. Its competing phases and elements may have used any of our builds. Put on one zero, their energies agreed within 0.13 meV per atom in nine of ten, but about one magnetic run in fifty ended in another state."}, "notes": ["A learned potential took the relaxation's first steps, and DFT finished it. No distortion of lower symmetry was looked for, except any that an order of spins or orbitals brings, so the crystal may be unstable against one.", "The values with spin–orbit coupling rest on a further run, with no atom moved and the spins started along c. All the others leave it out. With Pa to Cm we haven't tested the coupling's effect on the formation energy against measurement, and it can differ much between functionals and between programs.", "The hull is built from a list of measured and predicted phases of these elements, in the same method. Most of those were relaxed by a learned potential and then loosely by DFT, which in a few left the potential's cell as it was.", "In our tests the cohesive energies of 22 transition metals missed by 0.4 eV per atom on average, and a compound carries its elements' errors in proportion.", "In our tests the cohesive energies of Th to Cm missed by up to 1 eV per atom.", "A label such as Ba1 counts that element's sites, in the structure's order.", "The formation energy is relative to bcc Ba, tetragonal Pa, hcp Ru and O₂ molecules.", "Our list of phases has no other structure of this formula, so none was compared.", "Few compounds of Pa have been made, so a missing competing phase is likelier than usual.", "Protactinium has no stable isotope, so this crystal is radioactive.", "Without a U, r²SCAN can turn an insulating oxide or halide with moments into a metal.", "The magnetic orders were compared without spin–orbit coupling, which is strong on Ru, and can change which is lowest.", "r²SCAN can give a metal moments that are too large, or that the real one lacks, and can choose the wrong order."], "caution": "Some of these results are doubtful; see the notes after them.", "values": {"formation_energy_eV_per_atom": -2.634, "energy_above_hull_meV_per_atom": 21, "cohesive_energy_eV_per_atom": 6.01, "band_gap_eV": 0.0, "states_at_fermi_level_per_eV_per_atom": 0.12, "unenhanced_sommerfeld_coefficient_mJ_per_K2_per_mol_of_atoms": 0.28, "density_g_per_cm3": 7.7, "volume_Å3_per_atom": 14.23, "magnetic_order": "ferromagnetic", "kind_of_order_is_decided_in_this_method": true, "net_moment_μB_per_formula_unit": 3.0, "formation_energy_with_spin_orbit_eV_per_atom": -2.644, "band_gap_with_spin_orbit_eV": 0.0, "states_at_fermi_level_with_spin_orbit_per_eV_per_atom": 0.13, "dimensions_of_bonding": 3, "is_polar": false, "nearest_neighbours_Å": {"Ru–O": 2.03, "Pa–O": 2.16, "Ba–O": 2.79}, "neighbours": {"Ba1": "12 O at 2.92 Å [BaO₁₂ cuboctahedron]", "Ba2": "12 O (3 at 2.79, 6 at 2.92 and 3 at 3.13 Å) [BaO₁₂ cuboctahedron]", "Pa": "6 O at 2.16 Å [PaO₆ octahedron]", "Ru": "6 O at 2.03 Å [RuO₆ octahedron]", "O1": "2 Ru at 2.03 Å (180° apart) and 4 Ba (2 at 2.79 and 2 at 2.92 Å)", "O2": "1 Ru at 2.03 Å, 1 Pa at 2.16 Å and 4 Ba (3 at 2.92 and 1 at 3.13 Å)"}, "shortest_distances_of_other_pairs_Å": {"Ba–Ru": 3.35, "Ba–Pa": 3.62}, "lowest_mixture_of_other_formulas": [{"formula": "Ba4PaRu3O12", "space_group": "R-3m", "share_of_atoms": 0.849, "formation_energy_eV_per_atom": -2.507, "structure_is_by_analogy": true}, {"formula": "Ba2Pa2O7", "space_group": "Imma", "share_of_atoms": 0.1, "formation_energy_eV_per_atom": -3.695, "structure_is_by_analogy": true}, {"formula": "Ba4Pa2O9", "space_group": "P2_1/c", "share_of_atoms": 0.045, "formation_energy_eV_per_atom": -3.489, "structure_is_by_analogy": true}, {"formula": "Ru", "share_of_atoms": 0.006}], "energy_above_that_mixture_meV_per_atom": 21}, "structure": {"cell": {"a": 5.833, "c": 7.244}, "sites": [["Ba", "1a", 0, 0, 0], ["Ba", "2d", "1/3", "2/3", 0.3075], ["Pa", "1b", 0, 0, 0.5], ["Ru", "2d", "1/3", "2/3", 0.8446], ["O", "3e", 0.5, 0, 0], ["O", "6i", 0.1723, 0.8277, 0.6763]], "relaxed_in": "r²SCAN", "before_relaxation": {"source": "a calculated one from the Alexandria database", "space_group": "P-3m1", "cell": {"a": 5.896, "c": 7.313}, "sites": [["Ba", "1a", 0, 0, 0], ["Ba", "2d", "1/3", "2/3", 0.3075], ["Pa", "1b", 0, 0, 0.5], ["Ru", "2d", "1/3", "2/3", 0.8433], ["O", "3e", 0.5, 0, 0], ["O", "6i", 0.1718, 0.8282, 0.6751]]}}, "notes_on_the_results": {"notes": ["The states at the Fermi level are averaged over about 0.1 eV. Its bands overlap so little that this average may be what gives it most of them, so they and the Sommerfeld coefficient are only rough.", "Through its 12 O, Ba1 shares faces with 6 Ba, 2 Pa and 6 Ru, and corners with 12 Ba. Through its 12 O, Ba2 shares faces with 6 Ba, 3 Pa and 5 Ru, and corners with 12 Ba. Through its 6 O, Pa shares faces with 8 Ba, and corners with 6 Ru. Through its 6 O, Ru shares faces with 8 Ba, and corners with 3 Pa and 3 Ru (Ru–O–Ru 180°).", "The Ru ions lie on a symmetry axis and, by a rough count from the net moment, may have their d level partly filled, and no run started from a Jahn–Teller distortion that alternates from ion to ion. So r²SCAN could have missed a gap that needs such a distortion, or an order of the orbitals or charges.", "It has no gap, as the valence and conduction bands overlap, by at least 0.06 eV.", "With spin–orbit coupling it has no gap, as the valence and conduction bands, of both spins together, overlap by at least 0.03 eV. Without it there is none, as they overlap by at least 0.06 eV. The two overlaps come from different k-points, so a change in them needn't all be the coupling's."]}, "run_times": {"relaxation_and_ground_state": ["The learned potential PET-MAD, first guess at the structure, which DFT may not use (15 atoms): 11 s on 4 vCPUs (Intel Xeon).", "r²SCAN single point, 5 runs (15 atoms): from 11 s (4×4×4 k-mesh, spin-polarised) to 27 s (144 k-points, spin-polarised, light settings) on 4 vCPUs, summing to 89 s.", "r²SCAN single point, 12 runs (spin-polarised): from 11 s (30 atoms, 50 k-points, light settings) to 74 s (60 atoms, 144 k-points) on 16 vCPUs, summing to 6.6 min.", "r²SCAN relaxation, 3 runs (spin-polarised, 6 steps): from 10 s (15 atoms, 100 k-points) to 58 s (60 atoms, 25 k-points) on 16 vCPUs (Intel Xeon), summing to 2.0 min.", "r²SCAN single point (15 atoms, 100 k-points, spin-polarised, light settings): 72 s on 4 vCPUs (Intel Xeon).", "r²SCAN single point, 3 runs (30 atoms, spin-polarised): from 10 s (50 k-points, light settings) to 3.2 min (243 k-points) on 16 vCPUs (Intel Xeon), summing to 4.5 min.", "r²SCAN single point with band energies, 5 runs (15 atoms, 576 k-points, spin-polarised): from 14 s (bands at 26 k-points) to 43 s (bands at 398 k-points) on 16 vCPUs (Intel Xeon), summing to 2.1 min.", "r²SCAN single point with density of states (15 atoms, 100 k-points, 800-point k-mesh for the density of states, spin-polarised): 15 s on 16 vCPUs (Intel Xeon).", "r²SCAN+SOC single point with density of states (15 atoms, 100 k-points, 800-point k-mesh for the density of states): 2.5 min on 16 vCPUs (Intel Xeon).", "r²SCAN+SOC single point with band energies (15 atoms, 100 k-points, bands at 15 k-points): 28 s on 16 vCPUs (Intel Xeon).", "Together these used 5.1 vCPU-hours."]}}